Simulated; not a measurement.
{"formula": "Y8IrGe3Te4", "space_group": "R-3m", "property": "relaxed structure and formation energy", "method": {"name": "r²SCAN+rVV10", "program": "dft"}, "notes": ["A learned potential took the relaxation's first steps, and DFT finished it. No distortion of lower symmetry was looked for, except any that an order of spins or orbitals brings, so the crystal may be unstable against one.", "The values with spin–orbit coupling rest on a further run, with no atom moved. All the others leave it out.", "The hull is built from a list of measured and predicted phases of these elements, in the same method. Most of those were relaxed by a learned potential and then loosely by DFT, which in a few left the potential's cell as it was.", "In our tests the cohesive energies of 22 transition metals missed by 0.4 eV per atom on average, and a compound carries its elements' errors in proportion.", "The states at the Fermi level are averaged over about 0.1 eV.", "A label such as Y1 counts that element's sites, in the structure's order.", "Our list of phases has no other structure of this formula, so none was compared."], "values": {"formation_energy_eV_per_atom": -1.342, "energy_above_hull_meV_per_atom": 50, "cohesive_energy_eV_per_atom": 5.38, "band_gap_eV": 0.0, "states_at_fermi_level_per_eV_per_atom": 0.39, "unenhanced_sommerfeld_coefficient_mJ_per_K2_per_mol_of_atoms": 0.92, "density_g_per_cm3": 6.24, "volume_Å3_per_atom": 27.15, "magnetic_order": "none", "formation_energy_with_spin_orbit_eV_per_atom": -1.334, "band_gap_with_spin_orbit_eV": 0.0, "states_at_fermi_level_with_spin_orbit_per_eV_per_atom": 0.42, "dimensions_of_bonding": 3, "is_polar": false, "nearest_neighbours_Å": {"Y–Ir": 2.83, "Y–Ge": 2.88, "Y–Te": 3.14}, "neighbours": {"Y1": "3 Ge at 2.89 Å and 3 Te at 3.14 Å", "Y2": "1 Ir at 2.83 Å, 2 Ge at 2.88 Å and 3 Te (2 at 3.15 and 1 at 3.19 Å)", "Ir": "6 Y at 2.83 Å [octahedron, angles 86 to 94°]", "Ge": "6 Y (4 at 2.88 and 2 at 2.89 Å) [octahedron, angles 84 to 96°]", "Te1": "6 Y at 3.19 Å [TeY₆ octahedron, angles 84 to 96°]", "Te2": "6 Y (2 at 3.14 and 4 at 3.15 Å) [TeY₆ octahedron, angles 82 to 98°]"}, "shortest_distances_of_other_pairs_Å": {"Y–Y": 3.88}, "lowest_mixture_of_other_formulas": [{"formula": "Y2GeTe", "space_group": "R-3m", "share_of_atoms": 0.5, "formation_energy_eV_per_atom": -1.43, "structure_is_from": "Alexandria"}, {"formula": "Y3GeTe2", "space_group": "C2/m", "share_of_atoms": 0.375, "formation_energy_eV_per_atom": -1.526, "structure_is_by_analogy": true}, {"formula": "YIr", "space_group": "Pm-3m", "share_of_atoms": 0.125, "formation_energy_eV_per_atom": -0.84, "structure_is_from": "the Materials Project"}], "energy_above_that_mixture_meV_per_atom": 50}, "structure": {"cell": {"a": 8.397, "c": 21.337}, "sites": [["Y", "6c", 0, 0, 0.26], ["Y", "18h", 0.1639, 0.8361, 0.0716], ["Ir", "3a", 0, 0, 0], ["Ge", "9e", 0.5, 0, 0], ["Te", "3b", 0, 0, 0.5], ["Te", "9d", 0.5, 0, 0.5]], "relaxed_in": "r²SCAN+rVV10", "before_relaxation": {"source": "a calculated one from the Alexandria database", "space_group": "R-3m", "cell": {"a": 8.452, "c": 21.431}, "sites": [["Y", "6c", 0, 0, 0.2594], ["Y", "18h", 0.1644, 0.8356, 0.0715], ["Ir", "3a", 0, 0, 0], ["Ge", "9e", 0.5, 0, 0], ["Te", "3b", 0, 0, 0.5], ["Te", "9d", 0.5, 0, 0.5]]}}, "notes_on_the_results": {"notes": ["Through its 3 Te, each Y shares edges with 3 Y, and corners with 9 Y (Y–Te–Y 82 to 180°). That count leaves out Ir and Ge.", "The formation energy is relative to hcp Y (ferromagnetic in r²SCAN+rVV10, unlike the real metal; the moments lower that metal by about 40 meV per Y atom), fcc Ir, diamond Ge and trigonal Te.", "No lower state came from starting with parallel spins. The relaxation ended with a net 0.46 μB in its cell of 16 atoms, which counts as only a trace, so the final run had no spin."], "on_the_method": {"known_error": "On compounds with a large volume per atom in our tests, it missed measured formation enthalpies by 0.06 eV per atom and volumes by 1.7% on average. Its competing phases and elements may have used any of our builds. Put on one zero, their energies agreed within 0.13 meV per atom in nine of ten, but about one magnetic run in fifty ended in another state."}}, "run_times": {"relaxation_and_ground_state": ["The learned potential PET-MAD, first guess at the structure, which DFT may not use (16 atoms): 18 s on 4 vCPUs (AMD EPYC).", "r²SCAN+rVV10 single point, 2 runs (16 atoms): 15 s (108 k-points, light settings) and 21 s (3×3×3 k-mesh, spin-polarised) on 4 vCPUs (Intel Xeon).", "r²SCAN+rVV10 single point, 3 runs (16 atoms): from 7 s (108 k-points, spin-polarised, light settings) to 22 s (8×8×8 k-mesh) on 16 vCPUs, summing to 43 s.", "r²SCAN+rVV10 relaxation (16 atoms, 108 k-points, spin-polarised, 5 steps): 31 s on 16 vCPUs (Intel Xeon).", "r²SCAN+rVV10 single point with band energies (16 atoms, 5×5×5 k-mesh, bands at 65 k-points): 32 s on 16 vCPUs (Intel Xeon).", "r²SCAN+rVV10 single point with density of states (16 atoms, 50 k-points, 400-point k-mesh for the density of states): 6 s on 16 vCPUs (AMD EPYC).", "r²SCAN+rVV10+SOC single point with density of states (16 atoms, 50 k-points, 400-point k-mesh for the density of states): 41 s on 16 vCPUs (Intel Xeon).", "Together these used 44 vCPU-minutes."]}}